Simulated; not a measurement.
{"material": "amorphous SiO₂/largely crystalline HfO₂ with an oxide layer of 50% Ce and 50% Sc", "family": "dipole layers between amorphous silica and largely crystalline hafnia", "design": {"dopant": "Sc", "codopant": "Ce", "share": 50}, "added_cations_1e14_per_cm2": {"Ce": 3.63, "Sc": 3.63}, "method": "Learned potentials made this structure. NEP89 quenched the two films, and PET-MAD relaxed them, and then, with every mass set to 25 u, melted the middle of the stack at 5000 K, held it at 3200 K for 4.5 ps, cooled it to 1400 K in 9 ps and then to 100 K, and relaxed it. r²SCAN at 500 eV (PAW, Γ point, dipole correction) then relaxed it for up to 12 steps, towards 0.12 eV/Å. Atoms tagged 0 stayed where the potentials put them, and those tagged 2 moved as one body. The undoped stacks' and crystalline oxides' values were calculated beforehand in the DFT code, with the same PAW files. A threshold shift is the vacuum step of a blank, which is the same stack with a layer of HfO₂, less this stack's.", "check_against_measurements": "This method missed its check: for six elements, differences between mean shifts were 0.32 V off, where 0.25 was allowed and predicting no change gives 0.44. That supports a large change's direction, and not its size. The other quantities are unchecked. No measured shift was compared for Ce. Measured with Sc alone, in other stacks: −0.05 V for a whole film of its oxide, with fixed charge taken out (Adachi et al., ECS Transactions 11(4), 157, 2007).", "limits": "There is no silicon channel, gate metal or fixed charge, and the layer was put at the interface by hand. The potentials have no explicit long-range electrostatics. PET-MAD's energies favour large dipoles more than r²SCAN's do, so it probably exaggerates differences between layers. The slab's free faces can set its gap. The melt's height is fixed by an assumed volume for each oxide, which the added thickness mostly repeats.", "note": "This is one small glass. Its step scatters from glass to glass by 0.6 to 1.2 V, depending on the layer, so only the mean of many is a prediction. A state's shares are as the DFT code divides it among the atoms, and another division would give other shares.", "zero_of_the_shifts": "The blank only adds HfO₂ to HfO₂, which should shift nothing, yet its vacuum step lies 0.26 ± 0.05 V from that of the stack with no layer, for an unknown cause. So the zero of these shifts is unsure by about that much, and those from the blank were mostly more negative than the measured ones.", "threshold_shift_of_all_cells_V": {"mean": -0.417, "standard_error": 0.062, "cells": 126, "mean_from_the_stack_with_no_layer": -0.152}, "r2SCAN": {"vacuum_step_hafnia_less_silica_eV": -2.042, "slab_gap_eV": 1.79, "highest_filled_state_shares": {"O": 0.92, "Si": 0.03, "Hf": 0.0, "Ce": 0.05, "Sc": 0.0}, "lowest_empty_state_shares": {"O": 0.04, "Si": 0.0, "Hf": 0.0, "Ce": 0.96, "Sc": 0.0}, "threshold_shift_V": 0.136, "largest_force_left_eV_per_angstrom": 0.119, "dopants": {"Ce": {"effective_coordination_number": 4.7, "oxygen_bond_angstrom": 2.188, "share_of_its_oxygens_on_Si": 0.63, "share_of_its_oxygens_on_Hf": 0.32}, "Sc": {"effective_coordination_number": 4.43, "oxygen_bond_angstrom": 2.042, "share_of_its_oxygens_on_Si": 0.45, "share_of_its_oxygens_on_Hf": 0.6}}, "Si_O_Si_bridges": 38, "oxygens_on_one_Si": 20, "O_O_bonds": 0}, "structure_from_the_learned_potentials": {"cell_angstrom": [10.5, 10.5, 29.0], "elements": "O O O O O Si O Si O O O O Si O Si O Si O Si O O O O Si O Si Si Si O Si O O O Si O Si Si O Si Si O O Si O O Si O Si O O O O O O O Si Si O O O O Si O O O O O O Si O O Si O Hf O O O O Hf Hf O O Hf O O Hf O O Hf O Hf O O O O O Hf O Hf O O O O O O O Hf O O O Hf Hf Hf O O Hf O Hf Hf O O O Hf Hf Hf O O O O O O Hf Hf Hf O O Hf O O O O O O Hf O O Ce O O Sc O O O O O Sc Ce O Ce O O O Ce O Sc Sc", "tags": "0001011101010110011000000001011011100000001011011100110001011111101111011222212112112211212122221211222212212112211212122211112221121112111112121111111111111111111111", "positions_angstrom": [[1.98, 3.914, 7.916], [7.871, 2.614, 8.034], [5.545, 5.747, 6.538], [3.335, 0.016, 10.537], [4.013, 0.08, 5.958], [10.465, 1.565, 14.618], [5.05, 8.621, 17.92], [7.466, 8.416, 15.43], [9.98, 6.447, 5.156], [7.348, 2.513, 12.573], [4.756, 4.007, 8.305], [6.117, 3.984, 10.64], [0.583, 4.335, 8.645], [7.104, 9.317, 9.802], [4.631, 1.5, 16.368], [0.914, 9.46, 8.895], [7.845, 2.907, 6.419], [10.225, 1.115, 13.053], [2.0, 0.109, 9.538], [8.814, 4.104, 5.898], [8.344, 1.584, 5.583], [6.611, 7.559, 8.215], [1.002, 4.284, 5.502], [5.262, 9.753, 6.574], [1.362, 9.98, 6.382], [8.335, 0.04, 6.106], [10.143, 5.045, 5.996], [4.437, 1.157, 11.033], [5.351, 8.254, 5.95], [4.196, 6.76, 11.164], [1.985, 4.454, 12.393], [2.798, 0.661, 8.209], [0.339, 7.151, 14.744], [7.269, 0.223, 10.56], [2.554, 6.946, 11.49], [9.176, 7.733, 5.794], [5.084, 4.227, 6.736], [10.095, 8.07, 7.091], [2.203, 3.553, 6.328], [0.196, 9.522, 7.447], [6.27, 3.27, 6.168], [4.989, 9.603, 8.161], [1.471, 5.616, 11.433], [9.394, 0.018, 7.361], [1.034, 2.807, 14.784], [4.69, 3.96, 9.919], [2.123, 1.965, 6.023], [0.971, 0.571, 12.135], [5.858, 0.982, 10.258], [3.884, 2.668, 10.548], [6.756, 10.362, 6.445], [8.835, 9.25, 5.177], [3.718, 0.146, 16.052], [4.796, 1.25, 12.61], [10.26, 2.956, 8.818], [2.582, 0.539, 6.61], [6.294, 7.138, 6.668], [0.957, 0.904, 10.527], [7.734, 7.048, 5.987], [2.22, 1.357, 12.776], [8.506, 1.122, 10.026], [7.36, 3.82, 11.648], [4.775, 7.884, 10.147], [8.446, 9.687, 15.216], [0.552, 0.42, 15.638], [10.331, 5.324, 7.599], [0.957, 5.14, 9.987], [8.58, 3.698, 10.553], [8.787, 2.579, 9.378], [4.01, 5.351, 10.371], [3.7, 4.014, 5.92], [5.822, 8.606, 9.149], [8.011, 1.38, 17.508], [1.739, 7.419, 22.316], [5.236, 0.736, 23.844], [10.488, 1.05, 22.018], [5.235, 3.543, 23.782], [3.682, 6.283, 18.576], [8.739, 2.169, 22.311], [3.055, 5.108, 20.015], [5.965, 1.585, 15.453], [1.736, 0.737, 23.839], [1.569, 6.904, 16.278], [9.263, 4.805, 19.604], [5.24, 8.796, 23.79], [5.239, 7.42, 22.321], [7.67, 8.191, 17.058], [1.845, 7.264, 20.183], [3.489, 10.085, 23.415], [2.755, 8.002, 14.822], [10.49, 10.087, 23.414], [8.538, 7.206, 20.067], [3.488, 1.051, 22.024], [8.739, 5.984, 23.841], [5.234, 5.983, 23.844], [6.992, 8.828, 21.839], [3.511, 1.659, 19.35], [10.488, 6.303, 22.022], [7.344, 4.917, 19.961], [5.093, 1.367, 17.927], [1.737, 5.983, 23.837], [3.488, 6.304, 22.021], [1.735, 3.544, 23.777], [6.988, 6.304, 22.029], [4.76, 4.299, 13.666], [3.482, 3.573, 21.827], [10.486, 4.832, 23.406], [2.212, 1.736, 17.72], [10.488, 8.824, 21.836], [1.194, 4.821, 19.61], [10.46, 3.067, 19.594], [3.484, 4.833, 23.408], [5.237, 2.169, 22.315], [8.777, 2.067, 20.191], [6.421, 5.985, 18.635], [6.99, 10.086, 23.42], [5.285, 1.856, 20.305], [1.737, 2.168, 22.308], [7.012, 1.394, 19.272], [1.741, 8.794, 23.785], [8.737, 3.545, 23.78], [10.483, 3.574, 21.823], [4.325, 8.592, 15.988], [4.603, 4.949, 17.052], [1.672, 10.385, 17.242], [6.0, 9.045, 15.016], [6.986, 3.578, 21.829], [6.988, 1.054, 22.03], [8.74, 8.796, 23.793], [0.165, 6.824, 17.682], [8.941, 1.999, 15.014], [6.986, 4.834, 23.413], [6.789, 8.042, 18.95], [3.521, 8.315, 19.33], [6.991, 3.429, 18.768], [8.743, 0.737, 23.841], [10.442, 6.54, 19.546], [3.841, 3.762, 18.818], [5.22, 7.705, 20.272], [2.501, 8.43, 17.334], [2.949, 10.227, 19.164], [3.497, 8.827, 21.834], [9.38, 4.784, 15.534], [8.739, 7.423, 22.321], [7.641, 7.062, 14.566], [4.826, 6.577, 15.859], [8.092, 3.362, 16.593], [10.372, 3.132, 17.641], [4.992, 6.834, 12.537], [1.637, 3.297, 16.59], [7.49, 9.933, 19.07], [0.271, 6.439, 12.192], [7.499, 5.087, 12.677], [6.305, 4.429, 16.134], [1.069, 9.492, 12.366], [1.542, 7.885, 13.188], [3.31, 2.983, 13.428], [3.828, 2.937, 16.084], [7.115, 0.823, 13.813], [0.035, 9.91, 18.145], [7.497, 10.26, 12.087], [1.732, 2.255, 20.229], [9.371, 5.758, 13.813], [2.481, 5.143, 16.399], [5.865, 5.895, 14.008], [8.81, 10.063, 17.282]]}, "structure_after_r2SCAN": {"cell_angstrom": [10.5, 10.5, 29.0], "elements": "O O O O O Si O Si O O O O Si O Si O Si O Si O O O O Si O Si Si Si O Si O O O Si O Si Si O Si Si O O Si O O Si O Si O O O O O O O Si Si O O O O Si O O O O O O Si O O Si O Hf O O O O Hf Hf O O Hf O O Hf O O Hf O Hf O O O O O Hf O Hf O O O O O O O Hf O O O Hf Hf Hf O O Hf O Hf Hf O O O Hf Hf Hf O O O O O O Hf Hf Hf O O Hf O O O O O O Hf O O Ce O O Sc O O O O O Sc Ce O Ce O O O Ce O Sc Sc", "tags": "0001011101010110011000000001011011100000001011011100110001011111101111011222212112112211212122221211222212212112211212122211112221121112111112121111111111111111111111", "positions_angstrom": [[1.98, 3.914, 7.916], [7.871, 2.614, 8.034], [5.545, 5.747, 6.538], [3.268, 0.025, 10.547], [4.013, 0.08, 5.958], [10.151, 1.886, 14.348], [4.501, 9.081, 17.763], [7.025, 8.697, 15.374], [9.98, 6.447, 5.156], [7.133, 2.648, 12.502], [4.756, 4.007, 8.305], [6.059, 4.114, 10.544], [0.583, 4.335, 8.645], [7.06, 9.319, 9.852], [4.229, 1.945, 16.199], [0.914, 9.46, 8.895], [7.845, 2.907, 6.419], [10.019, 1.49, 12.766], [1.966, 0.139, 9.511], [8.814, 4.104, 5.898], [8.344, 1.584, 5.583], [6.611, 7.559, 8.215], [1.002, 4.284, 5.502], [5.262, 9.753, 6.574], [1.362, 9.98, 6.382], [8.335, 0.04, 6.106], [10.143, 5.045, 5.996], [4.366, 1.183, 10.992], [5.351, 8.254, 5.95], [4.036, 6.837, 11.108], [1.919, 4.633, 12.371], [2.798, 0.661, 8.209], [-0.034, 7.522, 14.536], [7.22, 0.252, 10.572], [2.386, 7.086, 11.344], [9.176, 7.733, 5.794], [5.084, 4.227, 6.736], [10.095, 8.07, 7.091], [2.203, 3.553, 6.328], [0.196, 9.522, 7.447], [6.27, 3.27, 6.168], [4.989, 9.603, 8.161], [1.35, 5.735, 11.385], [9.394, 0.018, 7.361], [0.655, 3.162, 14.571], [4.61, 4.023, 9.901], [2.123, 1.965, 6.023], [0.78, 0.786, 11.997], [5.803, 1.006, 10.254], [3.836, 2.71, 10.541], [6.756, 10.362, 6.445], [8.835, 9.25, 5.177], [3.335, 0.603, 15.817], [4.666, 1.245, 12.584], [10.26, 2.956, 8.818], [2.582, 0.539, 6.61], [6.294, 7.138, 6.668], [0.946, 1.068, 10.389], [7.734, 7.048, 5.987], [2.055, 1.42, 12.743], [8.464, 1.142, 10.034], [7.265, 3.926, 11.565], [4.718, 7.889, 10.091], [8.066, 9.925, 15.204], [0.278, 0.711, 15.295], [10.331, 5.324, 7.599], [0.895, 5.17, 9.968], [8.525, 3.735, 10.53], [8.777, 2.596, 9.377], [3.884, 5.392, 10.366], [3.7, 4.014, 5.92], [5.811, 8.603, 9.14], [7.512, 1.741, 17.345], [1.081, 7.917, 22.106], [4.578, 1.234, 23.633], [9.83, 1.548, 21.807], [4.577, 4.041, 23.571], [3.002, 6.792, 18.35], [8.082, 2.667, 22.1], [2.42, 5.634, 19.805], [5.606, 2.05, 15.344], [1.078, 1.235, 23.628], [1.133, 7.337, 16.122], [8.609, 5.294, 19.288], [4.582, 9.294, 23.579], [4.582, 7.918, 22.11], [7.118, 8.474, 17.006], [1.206, 7.753, 19.976], [2.832, 10.583, 23.205], [2.363, 8.358, 14.654], [9.832, 10.585, 23.203], [7.944, 7.725, 19.864], [2.83, 1.549, 21.813], [8.081, 6.482, 23.63], [4.576, 6.481, 23.633], [6.335, 9.326, 21.628], [2.897, 2.158, 19.163], [9.83, 6.801, 21.811], [6.701, 5.155, 19.683], [4.578, 1.77, 17.781], [1.079, 6.481, 23.626], [2.83, 6.802, 21.81], [1.077, 4.042, 23.566], [6.33, 6.802, 21.818], [4.684, 4.368, 13.403], [2.824, 4.071, 21.616], [9.828, 5.33, 23.195], [1.736, 2.213, 17.473], [9.83, 9.322, 21.625], [0.559, 5.302, 19.424], [9.834, 3.562, 19.364], [2.826, 5.331, 23.197], [4.579, 2.667, 22.104], [8.075, 2.667, 19.983], [5.668, 6.336, 18.518], [6.332, 10.584, 23.209], [4.678, 2.394, 20.105], [1.079, 2.666, 22.097], [6.366, 1.813, 19.023], [1.084, 9.292, 23.574], [8.079, 4.043, 23.569], [9.825, 4.072, 21.612], [3.879, 9.037, 15.811], [4.204, 5.421, 16.995], [1.187, 10.854, 17.014], [5.613, 9.408, 14.91], [6.328, 4.076, 21.618], [6.331, 1.552, 21.819], [8.082, 9.294, 23.582], [-0.345, 7.323, 17.477], [8.615, 2.202, 14.819], [6.329, 5.332, 23.202], [6.185, 8.464, 18.857], [2.908, 8.802, 19.118], [6.346, 3.825, 18.371], [8.085, 1.235, 23.63], [9.815, 7.013, 19.32], [3.265, 4.271, 18.674], [4.56, 8.146, 20.084], [1.996, 8.928, 17.112], [2.408, 10.723, 18.964], [2.839, 9.325, 21.623], [8.945, 5.05, 15.27], [8.082, 7.921, 22.111], [7.207, 7.356, 14.498], [4.37, 6.99, 15.75], [7.626, 3.643, 16.231], [9.856, 3.539, 17.428], [4.711, 6.99, 12.534], [1.143, 3.766, 16.356], [6.888, 10.355, 18.932], [0.117, 6.544, 12.092], [7.363, 5.24, 12.551], [5.863, 4.918, 15.912], [0.671, 9.696, 12.185], [1.287, 8.122, 12.975], [3.148, 3.11, 13.341], [3.439, 3.382, 15.923], [6.723, 0.984, 13.73], [-0.454, 10.461, 17.942], [7.404, 10.353, 12.125], [1.09, 2.724, 20.003], [8.986, 6.222, 13.609], [2.009, 5.578, 16.233], [5.508, 6.035, 14.048], [8.26, 10.409, 17.235]]}, "run_times": ["melt and quench of 2 cells with the learned potential PET-MAD, 64 runs (166 atoms): 2,159 to 4,455 s each on 4 vCPUs (AMD EPYC, Intel Xeon).", "r²SCAN relaxation, 127 runs (166 atoms): 387 to 5,953 s each on 16 vCPUs (AMD EPYC, Intel Xeon).", "HSE06 single point, 4 runs (166 atoms): 468 to 1,099 s each on 16 vCPUs (AMD EPYC, Intel Xeon)."]}